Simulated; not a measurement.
{"formula": "NdGa2Al2", "space_group": "I4/mmm", "property": "optical response and colour of a metal", "method": {"name": "r²SCAN", "program": "our DFT code", "known_error": "In our tests on 21 metals, its reflectance near 633 nm missed the measured one by 4 percentage points in the median, but by 19 to 28 in copper, TiN and AuAl₂, and in an earlier test by 38 in VN."}, "notes": ["The spectrum is that of independent particles, without local fields or spin–orbit coupling. The free electrons' damping isn't calculated, but taken as 0.1 eV. The transitions between bands are smeared by 0.1 eV, and their lifetimes, which would smooth peaks and dips, are left out.", "A reflectance is a flat surface's at normal incidence, and the colour is that of its mirror reflection in daylight. They and ε are means over polarisations. The film is free-standing and has that mean ε, and the sunlight is AM1.5G. The sphere is far smaller than the wavelength, and a value for a range is a mean over photon energy. The dip is the lowest clear local minimum from 390 to 750 nm, and its place is only rough.", "The 4f electrons of Nd are held in the core, so every transition from or to them is missing.", "The lowest plasmon is taken as the first energy at which ε₁ rises through zero with an ε₂ under 2, or under 5 if that zero is sharp. The strongest peak of energy loss can lie far higher. Over 8 eV ε₁ often grazes zero, so the plasmon can be many eV wide, and another zero could have counted. Its energy hasn't been tested against measurement.", "The remaining notes are on the crystal's structure and ground state.", "Nd is calculated as trivalent, with its 4f electrons held in the core, so their moment and levels are left out. Its PAW file is pslibrary's, regenerated with an added f projector that was set by agreement with VASP."], "values": {"unscreened_plasma_energy_of_free_electrons_eV": 5.55, "least_unscreened_plasma_energy_over_polarisations_eV": 5.05, "polarisation_of_plasmon_and_onset": "along c", "lowest_plasmon_eV": 14.08, "interband_onset_eV": null, "reflectance_percent": {"450 nm": 59, "550 nm": 59, "633 nm": 61, "650 nm": 62}, "permittivity_at_633_nm": {"ε1": -4.2, "ε2": 26}, "dip_in_reflectance": {"wavelength_nm": 390, "reflectance_percent": 56}, "interband_ε2": {"0.5 eV": 44, "0.75 eV": 32, "1 eV": 33, "1.25 eV": 39, "1.5 eV": 31, "2 eV": 25, "3 eV": 18, "5 eV": 7.8}, "plasmonic_quality_−ε1/ε2_at_633_nm": 0.16, "colour_CIELAB": {"L*": 81, "a*": 1, "b*": 1, "C*": 1}, "sunlight_absorbed_by_an_opaque_piece_percent": 36, "daylight_through_a_10_nm_film_percent": 17, "width_of_hyperbolic_range_eV": 0.0, "absorption_of_a_small_sphere_in_water_um2_per_um3": {"400 to 700 nm": 12, "700 to 1350 nm": 4.0}, "mean_interband_ε2_from_800_to_2500_nm": 35}, "structure": {"cell": {"a": 4.195, "c": 11.138}, "sites": [["Nd", "2a", 0, 0, 0], ["Ga", "4e", 0, 0, 0.3884], ["Al", "4d", 0, 0.5, 0.25]], "relaxed_in": "r²SCAN", "starting_structure": "a calculated one from the Materials Project"}, "ground_state": {"method": "r²SCAN", "program": "our DFT code", "energy_above_hull_meV_per_atom": 4, "magnetic_order_without_4f_moments": "none"}, "notes_on_the_results": {"notes": ["The free electrons' plasma energy is 5.55 eV (5.0 across c and 6.4 along c). The plasmon is given for light polarised along c, where the crystal conducts best. With the transitions between bands, the lowest plasmon lies at 14.08 eV, where that polarisation's ε₁ rises through zero and ε₂, with the free electrons' part, is 0.11.", "For light polarised along c, the ε₂ of the transitions between bands is already over 1 at 0.3 eV, the lowest energy that is looked at, so no onset is given. A clear window, in which it stays under 1 just above the plasmon, is looked for only where the plasmon lies under 5 eV.", "At 633 nm, depending on the polarisation, it reflects 62% across c and 60% along c, a contrast of 2 points.", "The absorption of a small sphere of it in water has no strong, clear peak between 0.5 and 5 eV, but rises to 51 μm² per μm³ by 5 eV. The sphere's plasmon needs ε₁ near −3.5 and a small ε₂.", "From 0.97 eV to 1.69 eV, ε₁ is negative for one polarisation and positive for another. But to count as hyperbolic it has to be larger in size than ε₂ in both, and no such range is 0.05 eV wide. Within that stretch it comes nearest at 1.12 eV, where ε is 9.3 + 35i across c and −20 + 48i along c."]}, "run_times": {"this_property": ["Our DFT code, r²SCAN single point with independent-particle optics (5 atoms, 800 k-points, 34 empty bands): 4.5 min on 4 vCPUs (AMD EPYC)."]}}